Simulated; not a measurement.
{"formula": "Ca2PbSnTe4", "space_group": "P4/mmm", "property": "band gap", "method": {"name": "HSE06, without phonons or spin–orbit coupling, but for the values that name the coupling", "program": "dft", "known_error": "In our tests on 56 compounds of Tl, Pb or Bi, HSE06 without spin–orbit coupling missed the measured gap by 0.5 eV on average, and was usually too wide."}, "notes": ["The change that spin–orbit coupling makes to the gap is from HSE06 made self-consistent with it.", "In our tests on 16 gaps under 4 eV, HSE06 with the coupling was 0.2 eV narrower than measured on average, and it can be 1 eV narrower in an ionic crystal.", "The remaining notes are on the crystal's structure and ground state.", "The ground state's two gaps alone don't show whether spin–orbit coupling has inverted the bands."], "caution": "Some of these results are doubtful; see the notes after them.", "values": {"band_gap_eV": 0.75, "gap_type": "direct", "valence_top_at": "X", "conduction_bottom_at": "X", "least_direct_gap_eV": 0.75, "band_gap_with_spin_orbit_eV": 0.0}, "structure": {"cell": {"a": 4.518, "c": 12.788}, "sites": [["Ca", "2g", 0, 0, 0.2504], ["Pb", "1c", 0.5, 0.5, 0], ["Sn", "1d", 0.5, 0.5, 0.5], ["Te", "1a", 0, 0, 0], ["Te", "1b", 0, 0, 0.5], ["Te", "2h", 0.5, 0.5, 0.2529]], "relaxed_in": "r²SCAN+rVV10", "starting_structure": "a calculated one, made by putting other elements into a structure from the Materials Project or the Crystallography Open Database and relaxing it with the learned potential PET-OMat"}, "ground_state": {"method": "r²SCAN+rVV10", "program": "dft", "energy_above_hull_meV_per_atom": 9, "band_gap_eV": 0.61, "band_gap_with_spin_orbit_eV": 0.08, "magnetic_order": "none"}, "notes_on_the_results": {"notes": ["With the coupling, any gap is under 0.05 eV."]}, "run_times": {"this_property": ["HSE06 single point with band energies, 2 runs (8 atoms): 29 s (36 k-points, bands at 2 k-points) and 36 s (72 k-points, bands at 3 k-points) on 16 vCPUs (Intel Xeon).", "HSE06+SOC single point with band energies (8 atoms, 36 k-points, bands at 2 k-points): 63 s on 16 vCPUs (AMD EPYC 9R45).", "Together these used 34 vCPU-minutes."]}}